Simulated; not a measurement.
{"material": "amorphous As₁₈Si₅Se₆₃.₉Te₁₃.₁", "family": "chalcogenide glasses", "design": {"Ge": 0, "As": 18, "Sb": 0, "Si": 5, "Ga": 0, "chalcogens": {"Se": 83, "Te": 17}}, "nominal_atomic_percent": {"As": 18, "Si": 5, "Se": 63.91, "Te": 13.09}, "method": "A learned potential (a NEP fitted to r²SCAN-D3) cooled 16 melts of about 400 atoms from 1400 K at 0.5 K/ps in LAMMPS. The melts were cooled under 0.1 GPa, which was then released. The densities and neighbours are the potential's, at 300 K, over the 16 that stayed amorphous. The mean coordination counts an atom's neighbours, which lie within 1.18 times the sum of the covalent radii. The neighbours are counted in the same way. The rest are means over small cells, which the potential quenched faster. r²SCAN-D3 in the DFT code relaxed the atoms without spin, in a cell whose volume the potential had set, and HSE06 was run on the result. A gap lies between a cell's highest filled and lowest empty levels at Γ. The gap without tail states leaves about four orbitals per hundred atoms out of each band. The formation energy is from the elements' crystals, with no correction. The quench is many orders of magnitude faster than any real melt's, and the glass has no hydrogen or pores, so a deposited film may be denser or lighter. This composition may crystallise or unmix when it is really melted. In tests r²SCAN-D3 lowered the potential's resting cells by 20 to 75 meV/atom, so the potential's structures are approximate.", "check_against_measurements": {"summary": "This method's density was compared with 44 bulk chalcogenide glasses. It was 5% low on average and 12% low at worst, and a change between any two was off by 4.4% (root mean square). Between like glasses of one series it did no better than keeping the volume of an atom constant. The error follows the composition, for a reason that is unchecked. Ge–As–Se glasses with at most 25% Ge and at least 60% Se were 6 to 10% too light and GeS₂ 12%, while selenides with 33 to 40% Ge were within 2%, glasses with Ga within about 3%, and tellurides 0 to 5% too light. The number density is the same quantity over the known mean mass, so it has the same errors. No deposited film was compared, and nor was any gap, formation energy or coordination number.", "properties": {"density": {"bar": "met", "least_change_taken_as_resolved": "13%"}, "number density": {"bar": "met", "least_change_taken_as_resolved": "13%"}}}, "density_g_per_cm3": {"mean": 4.304, "standard_error": 0.005}, "atoms_per_nm3": {"mean": 31.584, "standard_error": 0.039}, "mean_coordination": {"mean": 2.295, "standard_error": 0.002}, "formation_energy_ev_per_atom": {"mean": -0.041, "standard_error": 0.004}, "r2scan_gap_ev": {"mean": 0.827, "standard_error": 0.193}, "r2scan_gap_without_tail_states_ev": {"mean": 1.533, "standard_error": 0.049}, "hse06_gap_ev": {"mean": 1.199, "standard_error": 0.273}, "hse06_gap_without_tail_states_ev": {"mean": 2.043, "standard_error": 0.059}, "each_glass_density_g_per_cm3": [4.299, 4.271, 4.316, 4.302, 4.315, 4.319, 4.291, 4.299, 4.344, 4.337, 4.297, 4.282, 4.275, 4.327, 4.28, 4.306], "neighbours": {"As": {"As": {"number": 0.019, "distance_angstrom": 2.547}, "Se": {"number": 2.956, "distance_angstrom": 2.438}, "Te": {"number": 0.045, "distance_angstrom": 2.679}}, "Si": {"Se": {"number": 3.991, "distance_angstrom": 2.292}, "Te": {"number": 0.009, "distance_angstrom": 2.577}}, "Se": {"As": {"number": 0.833, "distance_angstrom": 2.438}, "Si": {"number": 0.312, "distance_angstrom": 2.292}, "Se": {"number": 0.521, "distance_angstrom": 2.368}, "Te": {"number": 0.334, "distance_angstrom": 2.585}}, "Te": {"As": {"number": 0.062, "distance_angstrom": 2.679}, "Si": {"number": 0.004, "distance_angstrom": 2.577}, "Se": {"number": 1.63, "distance_angstrom": 2.585}, "Te": {"number": 0.397, "distance_angstrom": 2.805}}}, "small_cells": {"asked": 6, "relaxed": 6, "with_hse06": 6, "whose_relaxation_ended_early": 0, "with_crystalline_order": 0}, "run_times": ["a learned potential's quench at 0.5 K/ps in LAMMPS, 4 melts to a run, 4 runs (399 to 401 atoms): 4,193 to 4,306 s each on 4 vCPUs (Intel Xeon).", "a learned potential's quench of 6 small cells in LAMMPS (78 atoms): 222 s on 4 vCPUs (AMD EPYC).", "r²SCAN-D3 relaxation, 6 runs (77 to 80 atoms): 267 to 848 s each on 16 vCPUs (AMD EPYC, Intel Xeon).", "r²SCAN-D3 single point, 6 runs (77 to 80 atoms): 11 to 21 s each on 16 vCPUs (AMD EPYC, Intel Xeon).", "HSE06 single point, 6 runs (77 to 80 atoms): 30 to 79 s each on 16 vCPUs (AMD EPYC, Intel Xeon)."]}